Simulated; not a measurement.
{"material": "P6₃/mmc MnAs(10-11) on Fm-3m CoSi₂(111)", "family": "joints between two conductors", "design": {"substrate": "CoSi2", "film": "MnAs", "fit": 1}, "method": "One abrupt interface between two stoichiometric slabs in vacuum, at 0 K, with the film strained to the substrate. Indices are on the axes of each space group's standard setting. Each crystal was relaxed beforehand in r²SCAN+rVV10 in VASP. The learned potential PET-MAD ranked its faces and endings, and with D3 chose the arrangement, and but for magnetic metals and some other magnets set the film's thinning and inner displacements and each slab's far face, which DFT holds as they are. r²SCAN+rVV10 in our DFT code (PAW, 480 eV, dipole correction) relaxed up to 6 Å on each side of the interface, and the same atoms of each slab alone, for up to three pairs of endings. The values are those of the pair with the highest work of separation less the cost of its two cuts, which is the potential's less what the bare slabs gain in DFT.", "check_against_measurements": {"summary": "The works were compared with published values for 30 pairs. The 6 pairs of solid elements, whose values rest on estimated surface energies, were 0.27 J/m² off (root mean square), but the 24 of a metal on a carbide, nitride or boride, mostly measured as liquid drops and then raised by 28% (the median by which the solid metals' calculated surface energies exceed their liquids' measured surface tensions), were 1.3 J/m² too high on average, and their differences hardly beat predicting none (1.15 against 1.26 J/m²). The work functions of 41 faces, nearly all of elements, were 0.31 eV off, and 0.11 eV too low on average. Works between other compounds, and the distance, are unchecked. About a fifth of the library was added after this comparison: most of its magnets, ordered alloys and semimetals, every crystal of over 24 atoms, and those with Pr, Nd or a noble gas.", "properties": {"work of separation": {"bar": "missed, with an error in a change of 1.18 J/m², against a bar of 0.45 and 1.44 for predicting no change", "least_change_taken_as_resolved": "1.45 J/m²"}, "contact potential": {"bar": "missed, with an error in a change of 0.41 eV, against a bar of 0.30 and 0.82 for predicting no change", "least_change_taken_as_resolved": "0.45 eV"}}}, "warnings": ["r²SCAN often makes a magnetic metal's moments too large, as it may MnAs's.", "Nothing tests how far the two crystals would react in time, or whether this interface could be grown. Other faces, endings or oxygen contents can give very different values."], "substrate": {"formula": "CoSi2", "space_group": "Fm-3m", "lattice_lengths_A": [5.308, 5.308, 5.308], "face": "(111)", "cells_in_the_ending": 1, "outer_planes_before_relaxing": "Si, Co at 0.8 Å, Si at 1.5 Å", "on_the_relaxed_bare_face": "each element's outermost atom lies at a depth of 0.0 Å for Si and 0.6 Å for Co", "bare_work_function_eV": 5.23}, "film": {"formula": "MnAs", "space_group": "P6_3/mmc", "lattice_lengths_A": [3.736, 3.736, 5.686], "face": "(10-11)", "cells_in_the_ending": 1, "outer_planes_before_relaxing": "Mn, MnAs at 1.3 Å, As at 1.6 Å, Mn at 2.8 Å", "on_the_relaxed_bare_face": "each element's outermost atom lies at a depth of 0.0 Å for Mn and 0.8 Å for As", "note": "The lattice lengths are the unstrained crystal's, and the bare levels the strained film's.", "bare_work_function_eV": 3.57}, "fit": "2 cells of MnAs(10-11) on 4 of CoSi₂(111), with [1-210] along [10-1], in 48.8 Å² and 88 atoms; the film is strained by +0.5% and −0.6% in the plane and +0.1% along its normal", "values": {"work_of_separation_J_per_m2": 2.22, "shortest_distance_across_A": 2.35, "contact_potential_eV": -1.66}, "standard_errors": {}, "definitions": {"work_of_separation_J_per_m2": "The energy to part the interface into two relaxed slabs, with the film still strained.", "shortest_distance_across_A": "The shortest distance between an atom of the substrate and one of the film.", "contact_potential_eV": "The film's work function less the substrate's, on the bare faces that join."}, "search": ["the learned potential PET-MAD, with D3's dispersion, relaxed 32 placings of 2 pairs of endings, and has a work of separation of 3.53 J/m² for this one", "CoSi₂ ends, before relaxing and in one cell of its face, in Si, Co at 0.8 Å, Si at 1.5 Å", "MnAs ends, before relaxing and in one cell of its face, in Mn, MnAs at 1.3 Å, As at 1.6 Å, Mn at 2.8 Å", "the potential has no spin, and was given V in place of Mn", "in the search, magnetic MnAs kept its bulk's structure throughout"], "other_endings": ["in the same DFT with MnAs ending in MnAs, As at 0.5 Å, Mn at 1.6 Å, MnAs at 2.9 Å, which ranks 0.48 J/m² behind: contact potential −0.35 eV and work of separation 1.84 J/m², with a bare work function of 4.88 eV for MnAs and As–Si nearest across (its joined cell's furthest atom, of Si, moved 0.31 Å)"], "bonding": "shortest distance across 2.35 Å (Mn–Si, the film's atom first); contacts within 1.17 times their covalent radii and 0.7 Å of both atoms' shortest: Mn–Si 16.4 per nm² at 2.35–2.86 Å, Mn–Co 10.2 per nm² at 2.40–2.95 Å, As–Si 2.0 per nm² at 2.46 Å", "magnetism": ["bulk MnAs is ferromagnetic, with 3.8 µB on Mn and 3.6 µB for each formula unit, which came lowest from 6 collinear starts in VASP's r²SCAN before it was relaxed, by 61 meV for each magnetic atom; longer and non-collinear orders weren't tried, and the real crystal's may differ", "in our DFT code's spheres, which differ from VASP's, its magnetic atoms nearest the interface have 3.2 to 3.4 µB on Mn, against 4.0 µB on Mn at the bare face; inside the slab they have 3.6 to 3.7 µB on Mn", "with spins started as in the bulk, the joined cell has 70.9 µB, and its parts 73.5"], "moments_of_the_structures_atoms_bohr_magnetons": [-0.0, 0.0, 0.0, 0.0, 0.01, 0.0, 0.0, -0.02, -0.0, -0.0, 0.02, -0.04, 0.0, 0.0, -0.0, 0.0, 0.0, 0.0, -0.0, -0.02, -0.0, -0.01, 0.19, -0.04, 0.0, 0.01, 0.0, 0.0, 0.01, 0.0, 0.0, -0.02, -0.0, -0.01, 0.14, -0.03, 0.0, 0.01, 0.0, 0.0, 0.0, 0.0, 0.0, -0.0, -0.0, 0.0, 0.06, -0.02, -0.28, 3.84, -0.29, 3.65, -0.21, 3.64, -0.18, 3.68, -0.16, 3.7, -0.16, 3.65, -0.16, 3.57, -0.18, 3.7, -0.15, 3.83, -0.11, 3.37, -0.28, 3.84, -0.29, 3.65, -0.21, 3.64, -0.17, 3.68, -0.16, 3.64, -0.17, 3.68, -0.16, 3.69, -0.18, 3.53, -0.16, 3.65, -0.17, 3.18], "structure": {"cell_A": [[3.753, 0.0, 0.0], [0.0, 13.002, 0.0], [0.0, 0.0, 38.4]], "symbols": "Si Co Si Si Co Si Si Co Si Si Co Si Si Co Si Si Co Si Si Co Si Si Co Si Si Co Si Si Co Si Si Co Si Si Co Si Si Co Si Si Co Si Si Co Si Si Co Si As Mn As Mn As Mn As Mn As Mn As Mn As Mn As Mn As Mn As Mn As Mn As Mn As Mn As Mn As Mn As Mn As Mn As Mn As Mn As Mn", "substrate_atoms": 48, "positions_from_the_learned_potential_A": [[3.75, 2.17, 6.86], [3.75, 13.0, 7.47], [1.87, 1.08, 8.25], [3.75, 0.0, 9.77], [1.87, 1.08, 10.55], [3.75, 2.17, 11.31], [1.87, 1.07, 12.8], [3.75, 2.16, 13.54], [3.75, 12.98, 14.18], [3.75, 2.28, 15.81], [3.75, 0.08, 16.38], [1.87, 0.94, 17.2], [1.87, 5.42, 6.86], [1.87, 3.25, 7.47], [3.75, 4.33, 8.25], [1.87, 3.25, 9.77], [3.75, 4.33, 10.55], [1.87, 5.42, 11.31], [3.75, 4.39, 12.86], [1.87, 5.46, 13.72], [1.87, 3.24, 14.24], [1.87, 5.56, 16.03], [1.87, 3.31, 16.53], [3.75, 4.35, 17.46], [3.75, 8.67, 6.86], [3.75, 6.5, 7.47], [1.87, 7.58, 8.25], [3.75, 6.5, 9.77], [1.87, 7.58, 10.55], [3.75, 8.67, 11.31], [1.87, 7.59, 12.86], [3.75, 8.66, 13.67], [3.75, 6.54, 14.53], [3.75, 8.72, 15.95], [3.75, 6.63, 16.97], [1.87, 7.64, 17.74], [1.87, 11.92, 6.86], [1.87, 9.75, 7.47], [3.75, 10.83, 8.25], [1.87, 9.75, 9.77], [3.75, 10.84, 10.55], [1.87, 11.92, 11.31], [3.75, 10.78, 12.83], [1.87, 11.87, 13.56], [1.87, 9.74, 14.44], [1.87, 11.9, 15.79], [1.87, 9.8, 16.78], [3.75, 11.11, 17.26], [1.87, 1.96, 31.54], [3.74, 0.2, 31.31], [1.87, 11.45, 31.07], [3.74, 2.66, 29.9], [3.74, 0.37, 28.73], [1.87, 11.62, 28.49], [3.74, 9.86, 28.26], [1.87, 1.07, 27.09], [1.87, 11.78, 25.91], [3.74, 10.03, 25.68], [3.74, 1.77, 25.44], [3.74, 12.48, 24.27], [3.74, 10.19, 23.1], [3.74, 1.94, 22.86], [1.87, 0.18, 22.63], [1.87, 10.89, 21.46], [3.74, 2.1, 20.28], [1.87, 0.34, 20.05], [3.74, 11.59, 19.82], [1.87, 2.8, 18.64], [3.74, 8.46, 31.54], [1.87, 6.71, 31.31], [3.74, 4.95, 31.07], [1.87, 9.16, 29.9], [1.87, 6.87, 28.73], [3.74, 5.12, 28.49], [1.87, 3.36, 28.26], [3.74, 7.57, 27.09], [3.74, 5.28, 25.91], [1.87, 3.53, 25.68], [1.87, 8.27, 25.44], [1.87, 5.98, 24.27], [1.87, 3.69, 23.1], [1.87, 8.44, 22.86], [3.74, 6.68, 22.63], [3.74, 4.39, 21.46], [1.87, 8.6, 20.28], [3.74, 6.85, 20.05], [1.87, 5.09, 19.82], [3.74, 9.3, 18.64]], "relaxed_positions_A": [[3.75, 2.17, 6.86], [3.75, 13.0, 7.47], [1.87, 1.08, 8.25], [3.75, 0.0, 9.77], [1.87, 1.08, 10.55], [3.75, 2.17, 11.31], [1.87, 1.12, 12.85], [3.75, 2.21, 13.59], [3.75, 13.05, 14.33], [3.75, 2.25, 15.86], [3.75, 0.08, 16.61], [1.87, 1.16, 17.25], [1.87, 5.42, 6.86], [1.87, 3.25, 7.47], [3.75, 4.33, 8.25], [1.87, 3.25, 9.77], [3.75, 4.33, 10.55], [1.87, 5.42, 11.31], [3.75, 4.4, 12.86], [1.87, 5.49, 13.65], [1.87, 3.3, 14.33], [1.87, 5.51, 15.93], [1.87, 3.35, 16.62], [3.75, 4.38, 17.37], [3.75, 8.67, 6.86], [3.75, 6.5, 7.47], [1.87, 7.58, 8.25], [3.75, 6.5, 9.77], [1.87, 7.58, 10.55], [3.75, 8.67, 11.31], [1.87, 7.63, 12.84], [3.75, 8.69, 13.61], [3.75, 6.54, 14.44], [3.75, 8.7, 15.84], [3.75, 6.59, 16.87], [1.87, 7.62, 17.39], [1.87, 11.92, 6.86], [1.87, 9.75, 7.47], [3.75, 10.83, 8.25], [1.87, 9.75, 9.77], [3.75, 10.84, 10.55], [1.87, 11.92, 11.31], [3.75, 10.86, 12.85], [1.87, 11.95, 13.62], [1.87, 9.78, 14.36], [1.87, 11.96, 15.89], [1.87, 9.75, 16.68], [3.75, 10.96, 17.21], [1.87, 1.88, 31.43], [3.75, 0.12, 31.19], [1.87, 11.36, 30.96], [3.75, 2.57, 29.79], [3.75, 0.29, 28.61], [1.87, 11.53, 28.38], [3.75, 9.77, 28.14], [1.87, 0.98, 26.97], [1.87, 11.7, 25.8], [3.75, 9.94, 25.56], [3.75, 1.68, 25.33], [3.75, 12.4, 24.16], [3.75, 10.13, 22.95], [3.75, 1.82, 22.81], [1.87, 0.06, 22.5], [1.87, 10.78, 21.26], [3.75, 1.97, 20.31], [1.87, 0.26, 19.77], [3.75, 11.46, 19.62], [1.87, 2.95, 18.98], [3.75, 8.38, 31.43], [1.87, 6.62, 31.19], [3.75, 4.86, 30.96], [1.87, 9.08, 29.79], [1.87, 6.79, 28.61], [3.75, 5.03, 28.38], [1.87, 3.27, 28.14], [3.75, 7.48, 26.97], [3.75, 5.2, 25.8], [1.87, 3.44, 25.56], [1.87, 8.18, 25.33], [1.87, 5.89, 24.16], [1.87, 3.58, 23.04], [1.87, 8.37, 22.76], [3.75, 6.62, 22.52], [3.75, 4.32, 21.48], [1.87, 8.46, 20.16], [3.75, 6.67, 19.74], [1.87, 5.08, 19.99], [3.75, 9.02, 18.54]], "largest_force_eV_per_A": 0.059}, "run_times": ["structure search with the learned potential PET-MAD and D3 (88 atoms): 149 s on 16 vCPUs (AMD EPYC).", "r²SCAN+rVV10 relaxation of a slab in our DFT code, 5 runs (40 to 88 atoms): 43 to 1,368 s each on 16 vCPUs (AMD EPYC, Intel Xeon).", "r²SCAN+rVV10 single point of a slab in our DFT code, 2 runs (88 atoms): 200 to 356 s each on 60 vCPUs (AMD EPYC, Intel Xeon).", "r²SCAN+rVV10 single point of a slab in our DFT code, 3 runs (40 to 48 atoms): 201 to 340 s each on 16 vCPUs (Intel Xeon)."]}